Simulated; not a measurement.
{"formula": "Nb4GaSnC2", "space_group": "P-6m2", "property": "Bader charges", "method": {"name": "r²SCAN, with Bader's analysis of the density", "program": "our DFT code", "known_error": "In our tests on over 100 crystals, our DFT code's and VASP's mean charges of an element differed by 0.01 e in the median, and by about 0.3 e at most, in perchlorates, where our DFT code's match a calculation with all the electrons."}, "notes": ["A Bader charge is not an oxidation state: in a salt it's usually smaller, and in an alloy it also counts how the atoms share the space.", "Our own script averages the atoms' charges, and gives any maximum of the density on a bond between two like atoms of a non-metal or metalloid to those atoms.", "Electrons between the atoms, as in an electride, count as an atom's unless the density has a maximum there.", "The values leave out spin–orbit coupling."], "structure": {"cell": {"a": 3.198, "c": 13.68}, "sites": [["Nb", "2g", 0, 0, 0.3294], ["Nb", "2h", "1/3", "2/3", 0.1561], ["Ga", "1a", 0, 0, 0], ["Sn", "1d", "1/3", "2/3", 0.5], ["C", "2i", "2/3", "1/3", 0.2426]], "relaxed_in": "r²SCAN", "starting_structure": "a calculated one from the Open Quantum Materials Database"}, "values": {"mean_charges_e": {"Nb": 1.28, "Ga": -0.71, "Sn": -0.65, "C": -1.87}, "mean_basin_volumes_Å3": {"Nb": 13.8, "Ga": 19.8, "Sn": 23.4, "C": 11.4}}, "ground_state": {"method": "r²SCAN", "program": "our DFT code", "energy_above_hull_meV_per_atom": 9, "magnetic_order": "none"}, "run_times": {"this_property": ["Our DFT code, r²SCAN single point with Bader charges (8 atoms, 1,024 k-points): 28 s on 4 vCPUs (AMD EPYC)."]}}